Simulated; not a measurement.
{"formula": "VBr3", "space_group": "P-1", "property": "relaxed structure and formation energy", "method": {"name": "r²SCAN+U+rVV10 (U = 1 eV on V)", "program": "dft", "known_error": "On oxides and halides with a U in our tests, it missed measured formation enthalpies by 0.03 eV per atom and volumes by 2% on average. Its competing phases and elements may have used any of our builds. Put on one zero, their energies agreed within 0.13 meV per atom in nine of ten, but about one magnetic run in fifty ended in another state."}, "notes": ["A learned potential took the relaxation's first steps, and DFT finished it. No distortion of lower symmetry was looked for, except any that an order of spins or orbitals brings, so the crystal may be unstable against one.", "The hull is built from a list of measured and predicted phases of these elements, in the same method. Most of those were relaxed by a learned potential and then loosely by DFT, which in a few left the potential's cell as it was.", "The energies of the metals with a U, and of O₂, F₂ and Cl₂, each have a shift that is fitted to measured formation enthalpies.", "A label such as Br1 counts that element's sites, in the structure's order.", "The formation energy is relative to V's fitted energy and solid Br₂.", "In our tests on five chlorides and bromides, the gap in r²SCAN with a U was up to 1.5 eV too narrow.", "r²SCAN+U+rVV10 can choose the wrong magnetic order, or give one to a crystal that really has none.", "With a U, an order of the d orbitals can distort a crystal far more than it really does."], "caution": "Some of these results are doubtful; see the notes after them.", "values": {"formation_energy_eV_per_atom": -1.048, "energy_above_hull_meV_per_atom": 0, "band_gap_eV": 0.99, "gap_is_direct": true, "least_direct_gap_eV": 0.99, "density_g_per_cm3": 4.39, "volume_Å3_per_atom": 27.5, "magnetic_order": "ferromagnetic", "kind_of_order_is_decided_in_this_method": false, "net_moment_μB_per_formula_unit": 2.0, "dimensions_of_bonding": 2, "is_polar": false, "nearest_neighbours_Å": {"V–Br": 2.49}, "neighbours": {"V": "6 Br at 2.49 to 2.59 Å [VBr₆ octahedron, angles 85 to 96°]", "Br1": "2 V at 2.56 Å (95° apart)", "Br2": "2 V at 2.49 and 2.58 Å (93° apart)", "Br3": "2 V at 2.49 and 2.59 Å (93° apart)"}, "shortest_distances_of_other_pairs_Å": {"V–V": 3.68}, "lowest_mixture_of_other_formulas": [{"formula": "V3Br8", "space_group": "R-3m", "share_of_atoms": 0.917, "formation_energy_eV_per_atom": -1.079, "structure_is_by_analogy": true}, {"formula": "Br2", "share_of_atoms": 0.083}], "energy_above_that_mixture_meV_per_atom": -59}, "measured": ["Measured on VBr3 (BiI3 type, R-3): density 4.2 g/cm³ (298 K, pycnometer).", "Measured on VBr3 (R-3): density 4.2 g/cm³ (293 K, pyknometry).", "Measured on VBr3 (R-3): density 4.41 g/cm³ (X-ray density).", "Measured on VBr3 (R-3): formation enthalpy -433.5 kJ/mol, or -1.123 eV/atom (298 K).", "Measured on VBr3 (R-3): formation enthalpy -433.5 kJ/mol (298 K)."], "structure": {"cell": {"a": 6.395, "b": 6.395, "c": 7.148, "alpha": 90.1, "beta": 116.46, "gamma": 118.97}, "sites": [["V", "2i", 0.1714, 0.3291, 0.0008], ["Br", "2i", 0.0097, 0.4313, 0.2367], ["Br", "2i", 0.3057, 0.08, 0.2385], ["Br", "2i", 0.3384, 0.2735, 0.7612]], "relaxed_in": "r²SCAN+U+rVV10 (U = 1 eV on V)", "before_relaxation": {"source": "a calculated one from the Materials Cloud three-dimensional crystals database, as copied in the data set Massive Atomic Diversity", "space_group": "R-3", "cell": {"a": 6.323, "c": 18.497}, "sites": [["V", "6c", 0, 0, 0.1667], ["Br", "18f", 0.0002, 0.3542, 0.4221]]}}, "notes_on_the_results": {"notes": ["Another state ties with parallel spins, which are shown by convention.", "The crystal's relaxation began in space group R-3 with 8 atoms in the primitive cell, and didn't keep that symmetry.", "Through its 6 Br, V shares edges with 3 V.", "The strongest bonds, judged by their lengths, form layers, and the shortest contact between those is Br–Br at 3.81 Å.", "Without a learned potential's first steps, DFT ends in a similar structure, which isn't clearly lower.", "Only estimates put some other structures of this formula higher, so one may still be lower. They rest partly on a stored DFT result in the DFT code's r²SCAN+U, shifted by a fit to the scale of the DFT code's r²SCAN+U+rVV10, and partly on structures that a learned potential relaxed, and DFT didn't.", "The magnetic order is undecided, since the lowest states are too close to rank with confidence.", "The gap depends on the order: in r²SCAN+U+rVV10 and on the same k-points, another state, with opposed spins and no net moment, has a gap that is 0.31 eV wider.", "Occupations of the d shells' natural orbitals, out of 1 for each spin, with U = 1 eV on V: V, majority 0.99 × 2, 0.38, 0.27, 0.17 and minority 0.25, 0.22, 0.09, 0.06 × 2.", "The electrons with a U may settle in several states, and this is the lowest that a search found in this cell. The orbitals with a U have less symmetry than the starting structure, and the atoms were free to follow.", "The band gap is direct, at the zone-boundary point k = (0.5, −0.5, 0). Both edges of the gap belong to the majority spin. Here k is in the reciprocal axes of the conventional cell."]}, "run_times": {"relaxation_and_ground_state": ["r²SCAN+U+rVV10 single point, 2 runs (8 atoms, 50 k-points, spin-polarised): 32 to 33 s each on 4 vCPUs (AMD EPYC).", "r²SCAN+U+rVV10 search for the lowest filling of the orbitals, 6 runs (8 atoms, spin-polarised, light settings): from 17 s to 2.8 min (both of those: 12 k-points) on 4 vCPUs (AMD EPYC), summing to 11 min.", "r²SCAN+U+rVV10 single point, 30 runs (8 atoms): from 5 s (3×3×3 k-mesh, spin-polarised, light settings) to 46 s (50 k-points, spin-polarised) on 4 vCPUs (AMD EPYC), summing to 11 min.", "r²SCAN+U+rVV10 single point, 33 runs (spin-polarised): from 5 s (16 atoms, 24 k-points, light settings) to 20 s (32 atoms, 15 k-points, light settings) on 16 vCPUs, summing to 5.5 min.", "r²SCAN+U+rVV10 relaxation, 10 runs (spin-polarised): from 15 s (8 atoms, 180 k-points, 2 steps) to 68 s (16 atoms, 90 k-points, 6 steps) on 16 vCPUs, summing to 5.5 min.", "r²SCAN+U+rVV10 relaxation (8 atoms, 32 k-points, spin-polarised, 4 steps): 23 s on 4 vCPUs (AMD EPYC).", "r²SCAN+U+rVV10 single point with band energies, 3 runs (8 atoms, 180 k-points, spin-polarised): from 11 s (bands at 15 k-points) to 16 s (bands at 357 k-points) on 16 vCPUs (AMD EPYC), summing to 41 s.", "Together these used 4.7 vCPU-hours."]}}